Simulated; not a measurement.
{"formula": "C16H14CdN6S4", "space_group": "P-1", "property": "relaxed structure and formation energy", "method": {"name": "r²SCAN+rVV10", "program": "dft", "known_error": "On molecular and organic crystals with hydrogen in our tests, none with a Hubbard U, it put 14 formation energies 0.1 eV per atom below their measured enthalpies, and made volumes 5% too small, on average. Its competing phases and elements may have used one too. Put on one zero, their energies agreed within 0.13 meV per atom in nine of ten, but about one magnetic run in fifty ended in another state."}, "notes": ["The hull is built from a list of measured and predicted phases of these elements, in the same method. Most of those were relaxed by a learned potential and then loosely by DFT, which in a few left the potential's cell as it was.", "The formation energy leaves out zero-point energy, which matters with so much hydrogen, and in our tests those of compounds rich in N–H bonds lay 0.06 to 0.19 eV per atom below their measured enthalpies.", "An organic compound can lie far above the hull and still keep, since its bonds change only over high barriers.", "The groups are judged by their atoms' distances, and leave out bonds to metals.", "A label such as C1 counts that element's sites, in the structure's order.", "The formation energy is relative to hcp Cd, graphite, N₂ molecules, H₂ molecules and orthorhombic S₈.", "Our list of phases has no other structure of this formula, so none was compared.", "The gap in r²SCAN+rVV10 is typically 20 to 30% too narrow, by our tests."], "structure": {"cell": {"a": 5.803, "b": 9.196, "c": 10.673, "alpha": 105.42, "beta": 104.74, "gamma": 103.31}, "sites": [["Cd", "1a", 0, 0, 0], ["C", "2i", 0.0127, 0.4043, 0.7828], ["C", "2i", 0.046, 0.8998, 0.6955], ["C", "2i", 0.1072, 0.5047, 0.2755], ["C", "2i", 0.3649, 0.8097, 0.306], ["C", "2i", 0.3641, 0.5681, 0.3522], ["C", "2i", 0.4226, 0.7979, 0.9815], ["C", "2i", 0.4929, 0.7229, 0.3652], ["C", "2i", 0.504, 0.5239, 0.5761], ["N", "2i", 0.0418, 0.0352, 0.2264], ["N", "2i", 0.1182, 0.7444, 0.2348], ["N", "2i", 0.2712, 0.8532, 0.0089], ["H", "2i", 0.0307, 0.817, 0.197], ["H", "2i", 0, 0.3854, 0.2626], ["H", "2i", 0.2109, 0.4453, 0.843], ["H", "2i", 0.3112, 0.4982, 0.5773], ["H", "2i", 0.3075, 0.2237, 0.5765], ["H", "2i", 0.4505, 0.931, 0.3136], ["H", "2i", 0.4004, 0.3485, 0.3713], ["S", "2i", 0.1607, 0.8091, 0.5877], ["S", "2i", 0.3707, 0.2839, 0.0568]], "relaxed_in": "r²SCAN+rVV10", "before_relaxation": {"source": "a measured one from the Crystallography Open Database", "space_group": "P-1", "cell": {"a": 5.824, "b": 9.212, "c": 11.001, "alpha": 105.22, "beta": 104.66, "gamma": 102.32}, "sites": [["Cd", "1a", 0, 0, 0], ["C", "2i", 0.0118, 0.4088, 0.7795], ["C", "2i", 0.0488, 0.9051, 0.7008], ["C", "2i", 0.1124, 0.5055, 0.2816], ["C", "2i", 0.3472, 0.8045, 0.3037], ["C", "2i", 0.3633, 0.5704, 0.3564], ["C", "2i", 0.4265, 0.7996, 0.9849], ["C", "2i", 0.4803, 0.7229, 0.3661], ["C", "2i", 0.498, 0.5189, 0.5716], ["N", "2i", 0.0316, 0.0388, 0.2187], ["N", "2i", 0.1083, 0.7373, 0.2336], ["N", "2i", 0.2762, 0.8524, 0.0109], ["H", "2i", 0.0278, 0.79, 0.1952], ["H", "2i", 0.0286, 0.4034, 0.273], ["H", "2i", 0.1795, 0.4526, 0.8299], ["H", "2i", 0.327, 0.4915, 0.5706], ["H", "2i", 0.3515, 0.2302, 0.5853], ["H", "2i", 0.425, 0.9071, 0.3107], ["H", "2i", 0.4267, 0.3688, 0.3813], ["S", "2i", 0.157, 0.8251, 0.5873], ["S", "2i", 0.3614, 0.2805, 0.0529]]}}, "values": {"formation_energy_eV_per_atom": -0.009, "energy_above_hull_meV_per_atom": 215, "cohesive_energy_eV_per_atom": 4.85, "band_gap_eV": 2.55, "gap_is_direct": false, "least_direct_gap_eV": 2.59, "density_g_per_cm3": 1.75, "volume_Å3_per_atom": 12.27, "magnetic_order": "none", "covalent_groups_of_non_metals_per_formula_unit": {"C12H14N2": 1, "CNS": 4}, "dimensions_of_bonding": 1, "is_polar": false, "nearest_neighbours_Å": {"N–H": 1.03, "C–H": 1.08, "C–N": 1.17, "C–C": 1.38, "C–S": 1.61, "Cd–N": 2.29}, "neighbours": {"Cd": "4 N (2 at 2.29 and 2 at 2.30 Å) and 2 S at 2.78 Å [CdN₄S₂ octahedron, angles 85 to 95°]", "C1 and C4": "1 H at 1.08 Å, 1 N at 1.34 Å and 1 C at 1.38 Å (N–C–C 120°)", "C2 and C6": "1 N at 1.17 to 1.18 Å and 1 S at 1.61 to 1.63 Å (N–C–S 178 to 179°)", "C3 and C7": "1 H at 1.08 to 1.09 Å and 2 C at 1.38 to 1.40 Å (C–C–C 120°)", "C5": "3 C (2 at 1.40 and 1 at 1.49 Å)", "C8": "2 H at 1.09 Å (108° apart) and 2 C at 1.49 and 1.55 Å (C–C–C 110°)", "N1 and N3": "1 C at 1.17 to 1.18 Å and 1 Cd at 2.29 to 2.30 Å (C–N–Cd 134 to 158°)", "N2": "1 H at 1.03 Å and 2 C at 1.34 Å (C–N–C 123°)", "H1": "1 N at 1.03 Å, facing 1 N at 1.93 Å (N–H···N 144°)", "H2, H3, H4, H5, H6 and H7": "1 C at 1.08 to 1.09 Å", "S1": "1 C at 1.61 Å", "S2": "1 C at 1.63 Å and 1 Cd at 2.78 Å (C–S–Cd 96°)"}, "lowest_mixture_of_other_formulas": [{"formula": "C", "share_of_atoms": 0.35}, {"formula": "(NH4)2S", "space_group": "Fm-3m", "share_of_atoms": 0.246, "formation_energy_eV_per_atom": -0.377, "structure_is_from": "OQMD"}, {"formula": "C3H6N6", "space_group": "P2_1/c", "share_of_atoms": 0.203, "formation_energy_eV_per_atom": -0.23}, {"formula": "(NH4)2S5", "space_group": "P2_1/c", "share_of_atoms": 0.152, "formation_energy_eV_per_atom": -0.3, "structure_is_from": "the Materials Project"}, {"formula": "CdS", "space_group": "P6_3mc", "share_of_atoms": 0.049, "formation_energy_eV_per_atom": -0.786, "structure_is_from": "the Materials Project"}], "energy_above_that_mixture_meV_per_atom": 215}, "measured": ["Measured at an unlisted temperature: a = 5.824 Å, b = 9.212 Å, c = 11.001 Å, α = 105.22°, β = 104.66° and γ = 102.32° (Jia et al., CrystEngComm, 2012; COD 7208713). The relaxed volume is 4.3% smaller. In the measured cell, the relaxed fractional coordinates put every atom but H within 0.16 Å of its measured place, and every H within 0.25 Å. A measured place of H is often rough, above all where it was found with X-rays, which hardly see H and put it too near the atom that it is bonded to. One C atom's nearest N in the measured crystal lies at 1.16 Å, and in the relaxed one those two lie 1.18 Å apart. Either the calculation or the measurement may be at fault, since published coordinates are often much less sure than the cell.", "Measured: volume 12.82 Å³/atom (293 K, diffraction)."], "notes_on_the_results": {"notes": ["DFT reaches this structure both by itself and after a learned potential has taken the relaxation's first steps. No distortion of lower symmetry was looked for, except any that an order of spins or orbitals brings, so the crystal may be unstable against one.", "The strongest bonds, judged by their lengths, form chains and separate C₁₂H₁₄N₂ groups, and the shortest contact between those is N–H at 1.93 Å. Between atoms other than H it is N–N at 2.83 Å.", "No moments survive from a start with parallel spins.", "The band gap is indirect, from the zone-boundary point k = (0.5, 0, −0.5) to the zone-boundary point k = (0.5, −0.5, 0). The least direct gap lies at a point near k = (0.42, −0.56, 0.05). Here k is in the reciprocal axes of the conventional cell."]}, "run_times": {"relaxation_and_ground_state": ["The learned potential PET-MAD, first guess at the structure, which DFT may not use (41 atoms): 34 s on 4 vCPUs (AMD EPYC).", "r²SCAN+rVV10 single point, 2 runs (41 atoms, 24 k-points, spin-polarised): 12 to 13 s each on 16 vCPUs (AMD EPYC).", "r²SCAN+rVV10 relaxation, 4 runs (41 atoms): from 8 s (12 k-points, 5 steps) to 41 s (24 k-points, 14 steps) on 16 vCPUs (AMD EPYC), summing to 88 s.", "r²SCAN+rVV10 single point with band energies, 3 runs (41 atoms, 24 k-points): from 9 s (bands at 30 k-points) to 16 s (bands at 67 k-points) on 16 vCPUs (AMD EPYC), summing to 41 s.", "Together these used 43 vCPU-minutes."]}}